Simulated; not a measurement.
{"formula": "BaSr2Ca9", "space_group": "P4/mmm", "property": "relaxed structure and formation energy", "method": {"name": "r²SCAN", "program": "dft", "known_error": "On alloys and other crystals with few anions or none in our tests, it missed measured formation enthalpies by 0.05 eV per atom and volumes by 1.5% on average. Its competing phases and elements may have used any of our builds. Put on one zero, their energies agreed within 0.13 meV per atom in nine of ten, but about one magnetic run in fifty ended in another state."}, "notes": ["A learned potential took the relaxation's first steps, and DFT finished it. No distortion of lower symmetry was looked for, except any that an order of spins or orbitals brings, so the crystal may be unstable against one.", "The hull is built from a list of measured and predicted phases of these elements, in the same method. Most of those were relaxed by a learned potential and then loosely by DFT, which in a few left the potential's cell as it was.", "The states at the Fermi level are averaged over about 0.1 eV.", "A label such as Ca1 counts that element's sites, in the structure's order.", "The formation energy is relative to bcc Ba, fcc Sr (ferromagnetic in r²SCAN, unlike the real metal; the moments lower that metal by about 8 meV per Sr atom) and fcc Ca.", "Our list of phases has no other structure of this formula, so none was compared."], "caution": "Some of these results are doubtful; see the notes after them.", "values": {"formation_energy_eV_per_atom": 0.023, "energy_above_hull_meV_per_atom": 28, "cohesive_energy_eV_per_atom": 2.01, "band_gap_eV": 0.0, "states_at_fermi_level_per_eV_per_atom": 1.02, "unenhanced_sommerfeld_coefficient_mJ_per_K2_per_mol_of_atoms": 2.41, "density_g_per_cm3": 1.98, "volume_Å3_per_atom": 47.12, "magnetic_order": "ferromagnetic", "kind_of_order_is_decided_in_this_method": false, "net_moment_μB_per_formula_unit": 1.63, "dimensions_of_bonding": 3, "is_polar": false, "nearest_neighbours_Å": {"Ca–Ca": 4.03, "Sr–Ca": 4.03, "Ba–Ca": 4.05}, "neighbours": {"Ba": "12 Ca (4 at 4.05 and 8 at 4.11 Å) [cuboctahedron]", "Sr": "12 Ca (8 at 4.03 and 4 at 4.05 Å) [cuboctahedron]", "Ca1": "4 Ba at 4.05 Å and 8 Ca at 4.11 Å [cuboctahedron]", "Ca2": "8 Ca (4 at 4.03 and 4 at 4.05 Å) and 4 Sr at 4.03 Å [cuboctahedron]", "Ca3": "8 Ca at 4.03 Å and 4 Sr at 4.05 Å [cuboctahedron]", "Ca4": "2 Sr at 4.03 Å, 8 Ca (2 at 4.03, 4 at 4.05 and 2 at 4.11 Å) and 2 Ba at 4.11 Å [cuboctahedron]"}, "lowest_mixture_of_other_formulas": [{"formula": "Ca", "share_of_atoms": 0.673}, {"formula": "Sr2Ca", "space_group": "P-3m1", "share_of_atoms": 0.231, "formation_energy_eV_per_atom": -0.01, "structure_is_from": "our own calculations"}, {"formula": "Ba13Sr2", "space_group": "P-1", "share_of_atoms": 0.096, "formation_energy_eV_per_atom": -0.022, "structure_is_from": "Alexandria"}], "energy_above_that_mixture_meV_per_atom": 28}, "structure": {"cell": {"a": 5.723, "c": 17.263}, "sites": [["Ba", "1a", 0, 0, 0], ["Sr", "2g", 0, 0, 0.3355], ["Ca", "1c", 0.5, 0.5, 0], ["Ca", "2e", 0, 0.5, 0.5], ["Ca", "2h", 0.5, 0.5, 0.3358], ["Ca", "4i", 0, 0.5, 0.1711]], "relaxed_in": "r²SCAN", "before_relaxation": {"source": "a calculated one from the Alexandria database", "space_group": "P4/mmm", "cell": {"a": 5.68, "c": 17.01}, "sites": [["Ba", "1a", 0, 0, 0], ["Sr", "2g", 0, 0, 0.3356], ["Ca", "1c", 0.5, 0.5, 0], ["Ca", "2e", 0, 0.5, 0.5], ["Ca", "2h", 0.5, 0.5, 0.3361], ["Ca", "4i", 0, 0.5, 0.171]]}}, "notes_on_the_results": {"notes": ["Its moments are too faint for the states to be ranked, so the kind of order isn't decided.", "The relaxed crystal is itself among the listed phases, one from Alexandria.", "DFT often gives a metal weak moments that the real one lacks, so this one's may not be real."]}, "run_times": {"relaxation_and_ground_state": ["The learned potential PET-MAD, first guess at the structure, which DFT may not use (12 atoms): 10 s on 4 vCPUs (Intel Xeon).", "r²SCAN single point, 10 runs (12 atoms): from 18 s (64 k-points, light settings) to 3.1 min (64 k-points, spin-polarised, light settings) on 4 vCPUs (AMD EPYC), summing to 11 min.", "r²SCAN relaxation, 2 runs (12 atoms, spin-polarised): 34 s (144 k-points, 2 steps) and 36 s (100 k-points, 5 steps) on 16 vCPUs (AMD EPYC).", "r²SCAN single point with band energies (12 atoms, 144 k-points, bands at 63 k-points, spin-polarised): 68 s on 16 vCPUs (Intel Xeon).", "Together these used 81 vCPU-minutes."]}}